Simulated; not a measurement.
{"formula": "CsGaGeO4", "space_group": "P6_3", "property": "relaxed structure and formation energy", "method": {"name": "r²SCAN", "program": "dft", "known_error": "On oxides and halides in our tests, it missed measured formation enthalpies by 0.07 eV per atom and volumes by 1% on average. Its competing phases and elements may have used any of our builds. Put on one zero, their energies agreed within 0.13 meV per atom in nine of ten, but about one magnetic run in fifty ended in another state."}, "notes": ["A learned potential took the relaxation's first steps, and DFT finished it. No distortion of lower symmetry was looked for, except any that an order of spins or orbitals brings, so the crystal may be unstable against one.", "The hull is built from a list of measured and predicted phases of these elements, in the same method. Most of those were relaxed by a learned potential and then loosely by DFT, which in a few left the potential's cell as it was.", "A label such as O1 counts that element's sites, in the structure's order.", "The formation energy is relative to bcc Cs, α-Ga, diamond Ge and O₂ molecules.", "Our list of phases has no other structure of this formula, so none was compared.", "The gap in r²SCAN is typically 20 to 30% too narrow, by our tests."], "values": {"formation_energy_eV_per_atom": -1.998, "energy_above_hull_meV_per_atom": 16, "cohesive_energy_eV_per_atom": 4.68, "band_gap_eV": 4.0, "gap_is_direct": false, "least_direct_gap_eV": 4.06, "density_g_per_cm3": 4.6, "volume_Å3_per_atom": 17.49, "magnetic_order": "none", "dimensions_of_bonding": 3, "is_polar": true, "nearest_neighbours_Å": {"Ge–O": 1.74, "Ga–O": 1.83, "Cs–O": 3.15}, "neighbours": {"Cs": "9 O (3 at 3.15 and 6 at 3.18 Å)", "Ga": "4 O at 1.83 Å [GaO₄ tetrahedron]", "Ge": "4 O (1 at 1.74 and 3 at 1.75 Å) [GeO₄ tetrahedron]", "O1": "1 Ge at 1.74 Å, 1 Ga at 1.83 Å (Ge–O–Ga 180°) and 3 Cs at 3.18 Å", "O2": "1 Ge at 1.75 Å, 1 Ga at 1.83 Å (Ge–O–Ga 140°) and 2 Cs at 3.15 and 3.18 Å"}, "shortest_distances_of_other_pairs_Å": {"Ga–Ge": 3.36, "Cs–Ga": 3.64, "Cs–Ge": 3.66}, "lowest_mixture_of_other_formulas": [{"formula": "Cs2Ga2Ge3O10", "space_group": "C2", "share_of_atoms": 0.486, "formation_energy_eV_per_atom": -2.008, "structure_is_by_analogy": true}, {"formula": "Cs3GaGe2O7", "space_group": "C2/c", "share_of_atoms": 0.371, "formation_energy_eV_per_atom": -1.996, "structure_is_by_analogy": true}, {"formula": "Ga2O3", "space_group": "C2/m", "share_of_atoms": 0.143, "formation_energy_eV_per_atom": -2.087, "structure_is_from": "the Materials Project"}], "energy_above_that_mixture_meV_per_atom": 16}, "structure": {"cell": {"a": 5.508, "c": 9.316}, "sites": [["Cs", "2a", 0, 0, 0], ["Ga", "2b", "1/3", "2/3", 0.1901], ["Ge", "2b", "1/3", "2/3", 0.8064], ["O", "2b", "1/3", "2/3", 0.9934], ["O", "6c", 0.01, 0.6168, 0.7478]], "relaxed_in": "r²SCAN", "before_relaxation": {"source": "a calculated one, made by putting other elements into a structure from the Materials Project or the Crystallography Open Database and relaxing it with the learned potential PET-OMat", "space_group": "P6_3", "cell": {"a": 5.578, "c": 9.417}, "sites": [["Cs", "2a", 0, 0, 0], ["Ga", "2b", "1/3", "2/3", 0.1905], ["Ge", "2b", "1/3", "2/3", 0.8061], ["O", "2b", "1/3", "2/3", 0.9933], ["O", "6c", 0.0105, 0.6194, 0.7472]]}}, "notes_on_the_results": {"notes": ["Through its 4 O, Ga shares corners with 4 Ge. Through its 4 O, Ge shares corners with 4 Ga. That count leaves out Cs.", "No moments survive from a start with parallel spins.", "The band gap is indirect, from K to Γ. The least direct gap lies at Γ."]}, "run_times": {"relaxation_and_ground_state": ["The learned potential PET-MAD, first guess at the structure, which DFT may not use (14 atoms): 13 s on 4 vCPUs (AMD EPYC).", "r²SCAN single point, 2 runs (14 atoms): 21 s (75 k-points, spin-polarised) and 31 s (196 k-points) on 4 vCPUs (Intel Xeon).", "r²SCAN relaxation (14 atoms, 75 k-points, 5 steps): 21 s on 4 vCPUs (Intel Xeon).", "r²SCAN single point with band energies, 2 runs (14 atoms, 48 k-points): 23 s (bands at 61 k-points) and 27 s (bands at 24 k-points) on 4 vCPUs (Intel Xeon).", "Together these used 9.1 vCPU-minutes."]}}